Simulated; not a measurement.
{"formula": "BaAl(BO3)F2", "space_group": "P-62c", "property": "phonon spectrum", "method": {"name": "harmonic phonons by finite displacements in r²SCAN", "program": "The DFT code for the forces and phonopy 4.13 for the interpolation, with our own scripts for the force constants and sums", "known_error": "In our tests of r²SCAN on insulators without moments, the highest optical frequency at Γ, without any longitudinal shift, was typically 1.3% from the measured one (91 crystals) and the entropy at 298 K 1.2% (62), with nine in ten within about 6 and 4%, but one soft polar mode was 30% too low."}, "notes": ["The force constants are from frozen waves at 4 distinct wavevectors, on a superlattice that is at least 9 Å across.", "The LO–TO splitting is from Born charges and ε∞ found by perturbation theory with r²SCAN.", "The optical frequencies at Γ are without the shift of the longitudinal modes.", "On a superlattice under 10 Å across the displacements may be off by 5% or more, since it has few of the long waves on which they rest.", "The sums over the modes are given whether or not the crystal survives to each temperature, and leave out anharmonicity and thermal expansion.", "An instability between the calculated wavevectors could be missed, as could a weak one to a uniform strain.", "The Debye temperature is that of a Debye spectrum with the same mean frequency, and can lie far from the usual one, which rests on the sound waves.", "The dispersion's lines are in the reciprocal axes of the conventional cell, and run from Γ up to the wave that doubles the primitive cell. A point with * is interpolated, which is least sure for the lowest branches, and can make a real mode imaginary. At ζ = 0 the longitudinal modes have their shift for that direction. On a superlattice under 10 Å across, a low mode with * can be off by half or more, as one was in our test of HfVGe.", "The remaining notes are on the crystal's structure and ground state.", "The gap in r²SCAN is typically 20 to 30% too narrow, by our tests."], "values": {"has_imaginary_modes": false, "highest_frequency_cm-1": 1384, "optical_frequencies_at_gamma_cm-1": [80, 80, 121, 121, 122, 122, 127, 129, 129, 133, 149, 155, 155, 248, 248, 272, 272, 346, 346, 362, 364, 364, 371, 375, 386, 471, 485, 502, 515, 515, 517, 517, 547, 703, 745, 746, 746, 747, 747, 986, 988, 1288, 1288, 1289, 1289], "highest_longitudinal_frequency_at_gamma_cm-1": 1384, "frequencies_at_zone_boundary_cm-1": {"A": [52, 52, 52, 52, 79, 79, 118, 118, 118, 118, 147, 147, 147, 147, 177, 177, 258, 258, 258, 258, 356, 356, 356, 356, 366, 366, 386, 386, 476, 476, 516, 516, 516, 516, 570, 570, 743, 743, 747, 747, 747, 747, 987, 987, 1288, 1288, 1288, 1288], "M": [76, 81, 84, 86, 88, 118, 119, 121, 129, 139, 140, 141, 147, 148, 161, 169, 286, 289, 323, 330, 336, 342, 347, 349, 370, 372, 401, 412, 415, 420, 462, 464, 514, 521, 557, 560, 708, 714, 731, 735, 759, 760, 1014, 1014, 1308, 1311, 1349, 1369], "L": [82, 82, 88, 88, 96, 96, 124, 124, 136, 136, 139, 139, 153, 153, 160, 160, 287, 287, 327, 327, 336, 336, 355, 355, 364, 364, 407, 407, 415, 415, 463, 463, 525, 525, 560, 560, 708, 708, 734, 734, 760, 760, 1014, 1014, 1310, 1310, 1357, 1357]}, "dispersion_cm-1": {"(ζ, 0, 0)": {"ζ = 0": [0, 0, 0, 80, 80, 121, 121, 122, 127, 129, 129, 133, 149, 155, 155, 168, 248, 264, 272, 272, 346, 346, 362, 364, 364, 371, 375, 386, 471, 485, 502, 515, 517, 517, 547, 568, 703, 745, 746, 746, 747, 774, 986, 988, 1288, 1288, 1289, 1384], "ζ = 1/4*": [57, 57, 77, 82, 96, 109, 120, 125, 125, 131, 141, 143, 151, 162, 165, 173, 267, 276, 286, 296, 336, 340, 346, 347, 366, 368, 393, 400, 440, 456, 491, 495, 506, 536, 547, 564, 705, 728, 738, 742, 755, 768, 998, 1002, 1298, 1300, 1322, 1378], "ζ = 1/2": [76, 81, 84, 86, 88, 118, 119, 121, 129, 139, 140, 141, 147, 148, 161, 169, 286, 289, 323, 330, 336, 342, 347, 349, 370, 372, 401, 412, 415, 420, 462, 464, 514, 521, 557, 560, 708, 714, 731, 735, 759, 760, 1014, 1014, 1308, 1311, 1349, 1369]}, "(ζ, ζ, 0)": {"ζ = 0": [0, 0, 0, 80, 80, 121, 121, 122, 127, 129, 129, 133, 149, 155, 155, 168, 248, 264, 272, 272, 346, 346, 362, 364, 364, 371, 375, 386, 471, 485, 502, 515, 517, 517, 547, 568, 703, 745, 746, 746, 747, 774, 986, 988, 1288, 1288, 1289, 1384], "ζ = 1/3*": [85, 85, 87, 89, 96, 96, 124, 124, 131, 137, 137, 138, 151, 151, 153, 178, 307, 307, 326, 326, 328, 332, 332, 347, 355, 392, 404, 404, 412, 412, 455, 456, 517, 517, 582, 582, 703, 703, 710, 710, 770, 777, 1018, 1018, 1324, 1340, 1340, 1343], "ζ = 1/2": [76, 81, 84, 86, 88, 118, 119, 121, 129, 139, 140, 141, 147, 148, 161, 169, 286, 289, 323, 330, 336, 342, 347, 349, 370, 372, 401, 412, 415, 420, 462, 464, 514, 521, 557, 560, 708, 714, 731, 735, 759, 760, 1014, 1014, 1308, 1311, 1349, 1369]}, "(0, 0, ζ)": {"ζ = 0": [0, 0, 0, 80, 80, 121, 121, 122, 122, 129, 129, 133, 149, 155, 155, 189, 248, 248, 272, 272, 346, 346, 362, 364, 364, 371, 385, 386, 471, 485, 515, 515, 517, 517, 547, 588, 741, 745, 746, 746, 747, 747, 986, 988, 1288, 1288, 1289, 1289], "ζ = 1/4*": [27, 27, 41, 72, 72, 112, 118, 118, 121, 121, 137, 137, 153, 153, 163, 186, 251, 251, 267, 267, 349, 349, 361, 361, 363, 370, 385, 386, 472, 481, 515, 515, 517, 517, 555, 583, 742, 744, 746, 746, 747, 747, 986, 987, 1288, 1288, 1289, 1289], "ζ = 1/2": [52, 52, 52, 52, 79, 79, 118, 118, 118, 118, 147, 147, 147, 147, 177, 177, 258, 258, 258, 258, 356, 356, 356, 356, 366, 366, 386, 386, 476, 476, 516, 516, 516, 516, 570, 570, 743, 743, 747, 747, 747, 747, 987, 987, 1288, 1288, 1288, 1288]}}, "density_of_states": {"bin_width_cm-1": 100, "percent_of_modes": [10, 23, 5, 17, 10, 9, 0, 12, 0, 1, 3, 0, 1, 7]}, "mean_frequency_cm-1": 453, "mean_frequency_by_element_cm-1": {"Ba": 96, "Al": 464, "B": 915, "O": 530, "F": 280}, "debye_temperature_of_the_mean_frequency_K": 869, "widest_gap_cm-1": 270, "branch_groups": [{"branches": 16, "range_cm-1": [0, 189], "kinetic_energy_percent": {"Ba": 37, "F": 31, "O": 22}}, {"branches": 20, "range_cm-1": [248, 588], "kinetic_energy_percent": {"O": 41, "F": 35, "Al": 19}}, {"branches": 6, "range_cm-1": [702, 777], "kinetic_energy_percent": {"O": 56, "B": 29, "Al": 14}}, {"branches": 2, "range_cm-1": [986, 1018], "kinetic_energy_percent": {"O": 95}}, {"branches": 4, "range_cm-1": [1288, 1384], "kinetic_energy_percent": {"B": 72, "O": 28}}], "zero_point_energy_meV_per_atom": 84.2, "vibrational_free_energy_meV_per_atom": {"50 K": 84, "100 K": 82, "200 K": 73, "298 K": 56, "600 K": -27, "1000 K": -189}, "vibrational_entropy_J_per_K_mol_atoms": {"50 K": 1.6, "100 K": 5.5, "200 K": 12.9, "298 K": 19.1, "600 K": 32.9, "1000 K": 44.6}, "isochoric_heat_capacity_J_per_K_mol_atoms": {"50 K": 3.5, "100 K": 7.8, "200 K": 13.7, "298 K": 17.2, "600 K": 21.9, "1000 K": 23.6}, "isochoric_specific_heat_at_298_K_J_per_g_K": 0.528, "mean_on_site_force_constant_N_per_m": {"Ba": 89, "Al": 411, "B": 650, "O": 372, "F": 109}, "rms_displacement_along_one_axis_at_298_K_Å": {"Ba": 0.088, "Al": 0.076, "B": 0.078, "O": 0.092, "F": 0.111}, "rms_displacement_along_one_axis_at_0_K_Å": {"Ba": 0.038, "Al": 0.045, "B": 0.052, "O": 0.057, "F": 0.065}, "rms_displacement_by_axis_at_298_K_Å": {"Ba": {"c": 0.086, "perpendicular to c": 0.089}, "Al": {"c": 0.085, "perpendicular to c": 0.071}, "B": {"c": 0.091, "perpendicular to c": 0.07}, "O": {"c": 0.118, "perpendicular to c": 0.076}, "F": {"c": 0.089, "perpendicular to c": 0.12}}}, "structure": {"cell": {"a": 4.887, "c": 9.372}, "sites": [["Ba", "2a", 0, 0, 0], ["Al", "2c", "1/3", "2/3", 0.25], ["B", "2d", "2/3", "1/3", 0.25], ["O", "6h", 0.3829, 0.0555, 0.25], ["F", "4f", "1/3", "2/3", 0.0538]], "relaxed_in": "r²SCAN", "starting_structure": "a calculated one from the Materials Project"}, "ground_state": {"method": "r²SCAN", "program": "dft", "energy_above_hull_meV_per_atom": 0, "magnetic_order": "none"}, "notes_on_the_results": {"notes": ["The zone's boundary is listed only where a wave doubles the cell. The softest mode there has 63% of its kinetic energy on Ba, 14% on O and 12% on F, and moves the atoms mostly perpendicular to c. Ba moves furthest."]}, "run_times": {"this_property": ["r²SCAN single point (16 atoms, 144 k-points): 15 s on 4 vCPUs (AMD EPYC).", "r²SCAN single point, 43 runs: from 10 s (16 atoms, 144 k-points) to 29 s (32 atoms, 72 k-points) on 16 vCPUs (AMD EPYC), summing to 14 min.", "r²SCAN DFPT permittivity and Born charges with their ground state (16 atoms, 75 k-points, further k-points of its own for the field's response): 10 s on 16 vCPUs (AMD EPYC).", "phonopy, phonon spectrum and thermal properties from given force constants (16 atoms): 6 s on 4 vCPUs (Intel Xeon).", "phonopy, phonon density of states from given force constants (16 atoms): 3 s on 4 vCPUs (Intel Xeon).", "phonopy, phonon dispersion from given force constants (16 atoms): 2 s on 4 vCPUs (Intel Xeon).", "Together these used 3.8 vCPU-hours."]}}